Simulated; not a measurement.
{"formula": "CsK(BF4)2", "space_group": "R-3m", "property": "orbital make-up of the electronic states", "method": {"name": "r²SCAN, with Löwdin's projections of the states", "program": "our DFT code", "known_error": "In our tests on 61 crystals, our DFT code and VASP agreed within 0.05 eV on a centre and 1 point on a share nine times in ten, but another choice of orbitals often changes a share by 10 to 60% of itself, and typically moves a centre by 0.1 eV, or by 0.3 for an early metal's d and 0.7 for a metal's p."}, "notes": ["Our DFT code projects the states on free atoms' orbitals, made orthogonal by Löwdin's method, and our own script averages over energy, so counts and shares are approximate.", "A shell's centre is the mean energy of the middle 80% of its filled states, over all its element's atoms, and its marks are the means around their 10% and 90% points. Its count includes its share of the bonds, so a formally empty shell has one too.", "What a shell has below the lowest energy that is counted, as in the 2s bands of N, O and F, is left out, so its count can be short.", "Energies are from the valence-band top, and states are counted down to −12 eV, or −17 for Cs 5p and K 3p. A shell may have gaps between its marks, so its centre is a mean and needn't be a level. Weight in a distant band can pull a mark far out, and the centre too.", "The shares of the highest filled and the lowest empty state are means over any states that are degenerate with them. Those within 0.3 eV can differ, since a flatter band nearby can outweigh that state.", "The empty d shell of Cs isn't projected on, so the other atoms' shares take in part of that weight.", "These states are calculated without spin–orbit coupling, which would split Cs 5p.", "The remaining notes are on the crystal's structure and ground state.", "The gap of a halide in r²SCAN is typically 25 to 35% too narrow, by our tests."], "caution": "Some of these results are doubtful; see the notes after them.", "values": {"filled_shells": {"Cs 5p": {"electrons_per_atom": 6.0, "centre_eV": -3.31, "lower_mark_eV": -3.9, "upper_mark_eV": -2.1}, "K 3p": {"electrons_per_atom": 6.0, "centre_eV": -8.58, "lower_mark_eV": -8.6, "upper_mark_eV": -8.5}, "B 2p": {"electrons_per_atom": 0.8, "centre_eV": -3.9, "lower_mark_eV": -4.1, "upper_mark_eV": -3.3}, "F 2p": {"electrons_per_atom": 5.6, "centre_eV": -1.66, "lower_mark_eV": -4.5, "upper_mark_eV": -0.1}}, "shares_within_0.3_eV_of_the_valence_band_top_percent": {"F 2p": 99, "the rest": 1}, "shares_within_0.3_eV_of_the_conduction_band_bottom_percent": {"F 2p": 1, "the rest": 99}, "shares_of_the_highest_filled_state_percent": {"F 2p": 100}, "shares_of_the_lowest_empty_state_percent": {"the rest": 100}}, "structure": {"cell": {"a": 5.577, "c": 20.766}, "sites": [["Cs", "3a", 0, 0, 0], ["K", "3b", 0, 0, 0.5], ["B", "6c", 0, 0, 0.2335], ["F", "6c", 0, 0, 0.1661], ["F", "18h", 0.1367, 0.8633, 0.2565]], "relaxed_in": "r²SCAN", "starting_structure": "a calculated one, made by putting other elements into a structure from the Materials Project or the Crystallography Open Database and relaxing it with the learned potential PET-OMat"}, "ground_state": {"method": "r²SCAN", "program": "our DFT code", "energy_above_hull_meV_per_atom": 1, "magnetic_order": "none"}, "notes_on_the_results": {"notes": ["The highest energy at which Cs 5p holds most of the states is −3.01 eV, and the next band begins 1.25 eV above that. The highest energy at which K 3p holds most of the states is −8.51 eV, and the next band begins 2.90 eV above that.", "The rest of the states lies in shells that aren't named, such as most elements' outer s, or in no orbital, as between the atoms. At the conduction-band bottom it is so large that the named shells are a poor description. Most metals' empty p shells aren't projected on, so their neighbours' counts and shares take in part of that weight."]}, "run_times": {"this_property": ["Our DFT code, r²SCAN single point with density of states (12 atoms, 6×6×6 k-mesh, 12×12×12 k-mesh for the density of states): 17 s on 16 vCPUs (Intel Xeon)."]}}